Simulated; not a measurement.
{"formula": "Ca7TiN6", "space_group": "Ibam", "property": "lattice thermal conductivity", "of": {"temperature_K": 600}, "method": {"name": "the phonons' Boltzmann equation by relaxation times, with three-phonon and isotope scattering, and wave-like tunnelling between branches, on forces from r²SCAN", "program": "The DFT code and phono3py 4.13, with our own scripts for the force constants", "known_error": "In our tests near 300 K, some in PBEsol, crystals that were too anharmonic for this method or had imaginary modes came out at 0.3 to 4 times the measured value."}, "notes": ["The crystal is taken as perfectly ordered, and any mixing of its elements on one kind of site, as in a solid solution, would usually lower the conductivity, and greatly if their masses differ widely.", "An element's sites are numbered in the order in which the structure lists them.", "Wavevectors q are in the reciprocal axes of the conventional cell.", "The remaining notes are on the crystal's structure and ground state.", "The gap in r²SCAN is typically 20 to 30% too narrow, by our tests."], "caution": "Some of these results are doubtful; see the notes after them.", "values": {"conductivity_W_per_m_K": null}, "structure": {"cell": {"a": 6.293, "b": 11.444, "c": 12.722}, "sites": [["Ca", "4a", 0, 0, 0.25], ["Ca", "8j", 0.2212, 0.0454, 0], ["Ca", "16k", 0.1264, 0.2779, 0.1258], ["Ti", "4b", 0.5, 0, 0.25], ["N", "8j", 0.1115, 0.8429, 0], ["N", "16k", 0.189, 0.3948, 0.3236]], "relaxed_in": "r²SCAN", "starting_structure": "a calculated one from the Materials Project"}, "ground_state": {"method": "r²SCAN", "program": "dft", "energy_above_hull_meV_per_atom": 27, "magnetic_order": "none"}, "notes_on_the_results": {"notes": ["The conductivity isn't settled, since the fitted force constants give imaginary phonons, among them one of 14i cm⁻¹ at the zone-boundary point q = (0, 0, 1) (in the Brillouin zone of Ibam), with 47% of its kinetic energy on Ca (29% on Ca3), 42% on N (41% on N2) and 11% on Ti, so the crystal may be unstable at 0 K in this method, though the error from the fit or the k-points can be as large in a soft mode.", "With the imaginary modes simply left out, phono3py gives 2.3 W/(m K) at 600 K, as a mean over directions, with principal values from 2.0 to 2.4. That is by relaxation times and tunnelling, and without four-phonon scattering. It may be far off, and counts as no value. In our test in DFT, five real crystals with modes of up to 110i cm⁻¹ came out at 0.3 to 1.9 times their measured conductivities.", "Its harmonic spectrum, by frozen waves, leaves it unsettled whether any mode is imaginary. The lowest came out at 8i cm⁻¹ at the zone-boundary point q = (0, 0, 1)."]}, "run_times": {"this_property": ["Drawing of randomly displaced supercells: 2 s on 4 vCPUs (AMD EPYC).", "r²SCAN single point, 54 runs: from 9 s (84 atoms, 4 k-points) to 98 s (84 atoms, 18 k-points) on 16 vCPUs, summing to 27 min.", "r²SCAN DFPT permittivity and Born charges with their ground state (28 atoms, 45 k-points, further k-points of its own for the field's response): 28 s on 16 vCPUs (AMD EPYC).", "phono3py, harmonic phonons, after a fit of force constants to given forces (28 atoms, 210 q-points): 2.1 min on 16 vCPUs (AMD EPYC).", "phono3py, phonon Boltzmann transport by relaxation times with three-phonon scattering, after a fit of force constants to given forces (28 atoms, 210 q-points): 4.1 min on 16 vCPUs (AMD EPYC).", "Together these used 8.9 vCPU-hours."]}}